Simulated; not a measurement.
{"formula": "CrAl2", "space_group": "Pnma", "property": "band gap", "method": {"name": "HSE06, without phonons or spin–orbit coupling", "program": "dft", "known_error": "In our tests HSE06 closed several narrow gaps, of up to 0.3 eV, and an optical one of 0.75 eV. A zero can also be false where the real crystal has a lower symmetry."}, "notes": ["The remaining notes are on the crystal's structure and ground state.", "r²SCAN puts the magnetic metals Cr, Fe and Co too low in energy beside many of their compounds, so one that has been made can seem unstable, most of all where that element is among its competing phases.", "r²SCAN can give a metal moments that are too large, or that the real one lacks, and can choose the wrong order.", "r²SCAN's large moments on Cr made several metals' volumes over 5% too large in our tests."], "values": {"band_gap_eV": 0.0}, "structure": {"cell": {"a": 5.492, "b": 3.855, "c": 8.366}, "sites": [["Cr", "4c", 0.1219, 0.25, 0.0942], ["Al", "4c", 0.1275, 0.25, 0.7578], ["Al", "4c", 0.1282, 0.25, 0.4228]], "relaxed_in": "r²SCAN", "starting_structure": "a calculated one from the Alexandria database"}, "ground_state": {"method": "r²SCAN", "program": "dft", "energy_above_hull_meV_per_atom": 65, "band_gap_eV": 0.0, "magnetic_order": "antiferromagnetic"}, "run_times": {"this_property": ["HSE06 single point with band energies (12 atoms, 108 k-points, bands at 7 k-points, spin-polarised): 5.8 min on 16 vCPUs (AMD EPYC).", "HSE06 single point (12 atoms, 108 k-points, spin-polarised): 2.0 min on 16 vCPUs (AMD EPYC).", "Together these used 2.1 vCPU-hours."]}}